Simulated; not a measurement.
{"formula": "PuNbO4", "space_group": "C2/c", "property": "orbital make-up of the electronic states", "method": {"name": "r²SCAN+U (U = 1 eV on Pu), with Löwdin's projections of the states", "program": "dft", "known_error": "We haven't tested it with a U on an f shell, and without a U another choice of orbitals often changes a share by 10 to 60% of itself, and typically moves a centre by 0.1 eV, or by 0.3 for an early metal's d and 0.7 for a metal's p."}, "notes": ["The DFT code projects the states on free atoms' orbitals, made orthogonal by Löwdin's method, and our own script averages over energy, so counts and shares are approximate.", "A shell's centre is the mean energy of the middle 80% of its filled states, over all its element's atoms, and its marks are the means around their 10% and 90% points. Its count includes its share of the bonds, so a formally empty shell has one too.", "What a shell has below the lowest energy that is counted, as in the 2s bands of N, O and F, is left out, so its count can be short.", "Energies are from the valence-band top, and states are counted down to −12 eV. A shell may have gaps between its marks, so its centre is a mean and needn't be a level. Weight in a distant band can pull a mark far out, and the centre too.", "The U lowers the filled states of the shell that it acts on and raises the empty ones, so these figures depend on its size.", "In reality the 5f states of Pu are much changed by spin–orbit coupling and by correlation, which are left out, so their figures are only a rough guide.", "The shares of the highest filled and the lowest empty state are means over any states that are degenerate with them. Those within 0.3 eV can differ, since a flatter band nearby can outweigh that state.", "The rest of the states lies in shells that aren't named, such as most elements' outer s, or in no orbital, as between the atoms. Most metals' empty p shells aren't projected on, so their neighbours' counts and shares take in part of that weight.", "The d shell of Pu is wide enough to take in part of the neighbours' states, so its weight in the filled states can be too high.", "The remaining notes are on the crystal's structure and ground state.", "With spin–orbit coupling a gap in r²SCAN+U is usually too narrow, so it needn't be nearer the real one than the gap without.", "r²SCAN+U can choose the wrong magnetic order, or give one to a crystal that really has none."], "caution": "The crystal's structure or ground state is in some doubt; see the notes after the results.", "structure": {"cell": {"a": 7.257, "b": 11.282, "c": 5.162, "beta": 131.18}, "sites": [["Pu", "4e", 0, 0.1307, 0.25], ["Nb", "4e", 0, 0.6042, 0.25], ["O", "8f", 0.1516, 0.2918, 0.6611], ["O", "8f", 0.2377, 0.4688, 0.1936]], "relaxed_in": "r²SCAN+U (U = 1 eV on Pu)", "starting_structure": "a calculated one, made by putting other elements into a structure from the Materials Project or the Crystallography Open Database and relaxing it with the learned potential PET-OMat"}, "values": {"filled_shells": {"Pu 6d": {"electrons_per_atom": 1.1, "centre_eV": -5.36, "lower_mark_eV": -6.7, "upper_mark_eV": -3.5}, "Pu 5f": {"electrons_per_atom": 5.2, "centre_eV": -0.71, "lower_mark_eV": -2.8, "upper_mark_eV": -0.1}, "Nb 4d": {"electrons_per_atom": 2.6, "centre_eV": -5.82, "lower_mark_eV": -6.7, "upper_mark_eV": -4.0}, "O 2p": {"electrons_per_atom": 4.8, "centre_eV": -4.59, "lower_mark_eV": -6.4, "upper_mark_eV": -3.1}}, "shares_within_0.3_eV_of_the_valence_band_top_percent": {"Pu 5f": 92, "O 2p": 5, "Nb 4d": 1, "Pu 6d": 1, "the rest": 1}, "shares_within_0.3_eV_of_the_conduction_band_bottom_percent": {"Pu 5f": 56, "Nb 4d": 31, "O 2p": 8, "Pu 6d": 3, "the rest": 2}, "shares_of_the_highest_filled_state_percent": {"Pu 5f": 93, "O 2p": 6, "Pu 6d": 1, "the rest": 1}, "shares_of_the_lowest_empty_state_percent": {"Pu 5f": 43, "Nb 4d": 43, "O 2p": 8, "Pu 6d": 4, "the rest": 1}}, "ground_state": {"method": "r²SCAN+U", "program": "dft", "energy_above_hull_meV_per_atom": 0, "magnetic_order": "antiferromagnetic"}, "notes_on_the_results": {"notes": ["The remaining notes are on the crystal's structure and ground state.", "The ground state's moments on plutonium are the spins alone, without the orbital moments that spin–orbit coupling brings. The real moments on plutonium, and their order, may be quite different, or they may vanish.", "The electrons with a U may settle in several states, and this is the lowest that a search found in this cell."]}, "run_times": {"this_property": ["r²SCAN+U single point with density of states (12 atoms, 6×6×6 k-mesh, 12×12×12 k-mesh for the density of states, spin-polarised): 3.7 min on 16 vCPUs (Intel Xeon)."]}}